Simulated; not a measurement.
{"formula": "TeOF2", "space_group": "Pca2_1", "property": "spin–orbit splittings at the band edges", "method": {"name": "r²SCAN with spin–orbit coupling", "program": "dft", "known_error": "In our tests on 11 semiconductors with no atom heavier than tellurium, r²SCAN's split-off energies were typically 5% under the measured ones (in Carrier and Wei, arXiv:cond-mat/0403409), while its gaps are usually too narrow, and its spin splittings have had only one test against measurement (Sakano et al., arXiv:1205.3005)."}, "notes": ["The bands, and so the gap, were made self-consistent with spin–orbit coupling, with no atom moved.", "Coordinates of k are in the reciprocal axes of the conventional cell.", "The remaining notes are on the crystal's structure and ground state.", "The gap of a halide in r²SCAN+rVV10 is typically 25 to 35% too narrow, by our tests."], "caution": "The crystal's structure or ground state is in some doubt; see the notes after the results.", "values": {"r²SCAN_gap_without_the_coupling_eV": 3.88, "r²SCAN_gap_with_the_coupling_eV": 3.79, "valence_top_at": "near k = (0.17, 0.5, 0)", "conduction_bottom_at": "near k = (0, 0.42, 0)", "valence_spin_splitting_meV": 38, "valence_spin_splitting_coefficient_α_eV_Å": 0.13, "conduction_spin_splitting_meV": 17, "conduction_spin_splitting_coefficient_α_eV_Å": 0.35}, "structure": {"cell": {"a": 5.819, "b": 7.751, "c": 5.6}, "sites": [["Te", "4a", 0.0346, 0.1827, 0], ["O", "4a", 0.2264, 0.0908, 0.3183], ["F", "4a", 0.1, 0.727, 0.2075], ["F", "4a", 0.1692, 0.399, 0.0423]], "relaxed_in": "r²SCAN+rVV10", "starting_structure": "a guess, made by putting other elements into another crystal's structure, and relaxing or resizing it with learned potentials"}, "ground_state": {"method": "r²SCAN+rVV10", "program": "dft", "energy_above_hull_meV_per_atom": 69, "magnetic_order": "none"}, "notes_on_the_results": {"notes": ["Without the coupling, neither edge is a threefold level that lies clear of the other bands, so no split-off energy is given.", "Spins at the valence edge: the band's two branches lie 38 meV apart. The edge lies 0.180 Å⁻¹ from the zone-boundary point k = (0, 0.5, 0), where time reversal makes them meet, and 22 meV higher than the band there. Near that point they part by 2αk, with a linear coefficient α of 0.13 eV Å along [1 0 0] and next to nothing across it. The spins keep mostly to one axis, along [0 1 0]. Their component along it makes up 99% of their squared length, with each direction of k weighted by its splitting squared. Rashba's pattern makes up 59% of the spins' squared length, with the same weights.", "Spins at the conduction edge: the band's two branches lie 17 meV apart. The edge lies 0.068 Å⁻¹ from the zone-boundary point k = (0, 0.5, 0), where time reversal makes them meet, and 4.4 meV lower than the band there. Near that point they part by 2αk, with a linear coefficient α of 0.35 eV Å along [1 0 0], 0.13 along [0 1 0], and next to nothing at right angles to both. The edge's offset is partly in a direction with less splitting, and parts the levels only as 0.025 Å⁻¹ would at the largest α. The spins mix Rashba's pattern with Dresselhaus's. Their component along any one axis makes up at most 88% of their squared length, with each direction of k weighted by its splitting squared. Rashba's pattern makes up 17% of the spins' squared length, with the same weights.", "The remaining notes are on the crystal's structure and ground state.", "The crystal lies 69 meV per atom above another structure of this formula, a measured one (COD 1521091) in space group P2_1."]}, "run_times": {"this_property": ["r²SCAN single point, 2 runs (16 atoms): 12 s (36 k-points) and 27 s (150 k-points) on 4 vCPUs (AMD EPYC).", "r²SCAN single point with band energies (16 atoms, 36 k-points, bands at 73 k-points): 11 s on 16 vCPUs (AMD EPYC).", "r²SCAN single point with band energies (16 atoms, 36 k-points, bands at 4 k-points): 12 s on 4 vCPUs (AMD EPYC).", "r²SCAN+SOC single point with band energies (16 atoms, 36 k-points, with a search for the band edges over many further k-points): 42 s on 16 vCPUs (AMD EPYC).", "Together these used 18 vCPU-minutes."]}}